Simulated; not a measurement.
{"formula": "Sr3Zn2Ga4", "space_group": "C2/m", "property": "plasma frequency and Fermi velocity", "method": {"name": "r²SCAN", "program": "The DFT code and BoltzTraP2 26.3.1", "known_error": "In our tests on 28 metals, its plasma frequencies missed the measured ones by 13% in the median and were mostly too high, most of all in the magnets Fe and FeSn, at 1.7 and 2.6 times the measured."}, "notes": ["The sums over the Fermi surface are at 300 K, without spin–orbit coupling. The plasma frequency is Drude's, unscreened. All electrons are taken to have one mean free path λ, which isn't calculated. Correlations that make electrons heavier are left out."], "caution": "Some of these results are doubtful; see the notes after them.", "structure": {"cell": {"a": 11.955, "b": 4.368, "c": 8.893, "beta": 98.14}, "sites": [["Sr", "2a", 0, 0, 0], ["Sr", "4i", 0.3314, 0, 0.3315], ["Zn", "4i", 0.3904, 0, 0.7223], ["Ga", "4i", 0.0565, 0, 0.3938], ["Ga", "4i", 0.2806, 0, 0.9484]], "relaxed_in": "r²SCAN", "starting_structure": "a calculated one from the Alexandria database"}, "values": {"plasma_frequency_eV": 3.59, "rms_fermi_velocity_1e5_m_per_s": 4.6, "resistivity_times_mean_free_path_1e-16_ohm_m2": 19.6, "lowest_plasma_frequency_eV": 2.64, "highest_plasma_frequency_eV": 4.39, "resistivity_times_mean_free_path_along_best_axis_1e-16_ohm_m2": 13.9, "resistivity_times_mean_free_path_along_worst_axis_1e-16_ohm_m2": 30.2}, "ground_state": {"method": "r²SCAN", "program": "dft", "energy_above_hull_meV_per_atom": 15, "magnetic_order": "none"}, "notes_on_the_results": {"notes": ["The plasma frequency is 4.39 eV along b, 3.52 along [10−1] and 2.64 at 18° from [101], with a root mean square of 3.59. On their own k-mesh, these sums have 0.60 states per eV and atom at the Fermi level.", "The resistivity times λ is 13.9 × 10⁻¹⁶ Ω m² along b, 21.0 at 12° from a and 30.2 at 12° from the normal to the ab plane, with a harmonic mean of 19.6.", "A check of the slopes at some points suggests that the interpolation makes the plasma frequency about 6% too low."]}, "run_times": {"this_property": ["r²SCAN single point with band energies, 16 runs (9 atoms, 200 k-points): from 10 s (bands at 112 k-points) to 65 s (bands at 2,985 k-points) on 16 vCPUs (AMD EPYC), summing to 10 min.", "BoltzTraP2, band interpolation and Boltzmann transport, 4 runs (9 atoms, 5 bands): from 3 s (112 irreducible k-points) to 18 s (1,876 irreducible k-points) on 4 vCPUs (AMD EPYC), summing to 32 s.", "BoltzTraP2, band interpolation and Boltzmann transport, 2 runs (9 atoms, 5 bands): 69 s (5,440 irreducible k-points) and 10 min (14,925 irreducible k-points) on 32 vCPUs.", "Together these used 8.9 vCPU-hours."]}}